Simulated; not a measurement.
{"material": "Cd(0001) on RhSi(001) (FeSi structure)", "family": "metal films on silicides and a germanide", "design": {"metal": "Cd(0001)", "substrate": "RhSi(001)"}, "interface": "Cd(0001) on RhSi(001) (FeSi structure)", "metal_structure": "hcp", "model": "A clean film on a clean face, at 0 K. It is strained to a common cell with at least six of its atoms to a layer, and never to a smaller one or a multiple of that, even where the two lattices match, so it usually meets the face at many different sites. The work of adhesion is the work to part them, or twice the metal's surface energy if that is less. The contact angle follows from it by the Young–Dupré equation.", "method": "r²SCAN+rVV10 with PAW at 450 eV, in the DFT code. The learned potential PET-MAD searched for the face's reconstruction and the film's placing, and DFT relaxed the lowest that it found, with the ceramic's lower half held and the film's outer layers rigid. There is no dipole correction. Each material's crystal and surface energy, and an insulator's band edges, were calculated once beforehand, and aren't among this design's timed runs.", "check_against_measurements": {"summary": "No measurement of wetting was found for these crystals, so the values are unchecked. On insulating oxides and halides, the same method's changes were 0.73 J/m² off, against 0.84 for predicting none.", "properties": {}}, "work_of_adhesion_J_per_m2": 0.92, "work_to_part_J_per_m2": 1.58, "work_to_part_before_sides_relax_J_per_m2": 1.87, "work_to_part_by_PET_MAD_J_per_m2": 1.3, "contact_angle_degrees": 0, "metal_surface_energy_J_per_m2": 0.46, "ceramic_surface_energy_mean_of_both_faces_J_per_m2": 1.84, "first_layer_above_highest_ceramic_atom_angstrom": 2.29, "first_layer_to_nearest_ceramic_atom": {"Cd–Rh": {"least_angstrom": 2.73, "mean_angstrom": 2.97}, "Cd–Si": {"least_angstrom": 2.71, "mean_angstrom": 3.07}}, "in_the_top_angstrom_of_a_cell_of_the_bare_face": "2 Rh and 2 Si", "area_angstrom2": 109.2, "film_principal_strains": [-0.0046, -0.0422], "angle_as_laid_between_film_shortest_in_plane_bond_and_face_shortest_repeat_degrees": 12.5, "k_mesh": [3, 3, 1], "crystals": ["RhSi is indexed in P213, with a = 4.672 Å, as DFT relaxed it. It started from the Materials Project's entry mp-1483, which PET-MAD relaxed first."], "structure_relaxed_by_PET_MAD": {"cell_angstrom": [[4.672, 9.345, 0.0], [-9.345, 4.672, 0.0], [0.0, 0.0, 30.017]], "elements": ["Rh", "Rh", "Rh", "Rh", "Rh", "Si", "Si", "Si", "Si", "Si", "Si", "Si", "Si", "Si", "Si", "Rh", "Rh", "Rh", "Rh", "Rh", "Rh", "Rh", "Rh", "Rh", "Rh", "Si", "Si", "Si", "Si", "Si", "Si", "Si", "Si", "Si", "Si", "Rh", "Rh", "Rh", "Rh", "Rh", "Rh", "Rh", "Rh", "Rh", "Rh", "Si", "Si", "Si", "Si", "Si", "Si", "Si", "Si", "Si", "Si", "Rh", "Rh", "Rh", "Rh", "Rh", "Rh", "Rh", "Rh", "Rh", "Rh", "Si", "Si", "Si", "Si", "Si", "Si", "Si", "Si", "Si", "Si", "Rh", "Rh", "Rh", "Rh", "Rh", "Cd", "Cd", "Cd", "Cd", "Cd", "Cd", "Cd", "Cd", "Cd", "Cd", "Cd", "Cd", "Cd", "Cd", "Cd", "Cd", "Cd", "Cd", "Cd", "Cd", "Cd", "Cd", "Cd", "Cd", "Cd", "Cd", "Cd", "Cd", "Cd", "Cd", "Cd", "Cd", "Cd", "Cd", "Cd", "Cd", "Cd", "Cd", "Cd", "Cd", "Cd", "Cd", "Cd", "Cd", "Cd", "Cd", "Cd", "Cd", "Cd", "Cd", "Cd", "Cd", "Cd", "Cd", "Cd", "Cd", "Cd", "Cd", "Cd", "Cd"], "positions_angstrom": [[-3.872, 5.392, 5.5], [-3.872, 10.064, 5.5], [-8.545, 5.392, 5.5], [0.8, 5.392, 5.5], [0.8, 10.064, 5.5], [-3.092, 7.663, 5.532], [-3.092, 12.335, 5.532], [-7.764, 7.663, 5.532], [1.581, 7.663, 5.532], [-3.092, 2.99, 5.532], [-1.546, 5.428, 6.176], [-1.546, 10.1, 6.176], [-6.218, 5.428, 6.176], [-6.218, 10.1, 6.176], [3.127, 10.1, 6.176], [-0.74, 7.736, 6.316], [-5.412, 3.064, 6.316], [-5.412, 7.736, 6.316], [-5.412, 12.408, 6.316], [-0.74, 3.064, 6.316], [-3.04, 8.623, 7.76], [-7.712, 3.95, 7.76], [1.633, 3.95, 7.76], [1.633, 8.623, 7.76], [-3.039, 3.95, 7.76], [-3.93, 6.275, 7.733], [-3.93, 10.948, 7.733], [0.742, 1.603, 7.733], [0.742, 6.275, 7.733], [0.742, 10.948, 7.733], [-0.737, 8.608, 8.598], [-5.41, 3.935, 8.598], [-5.41, 8.608, 8.598], [3.935, 8.608, 8.598], [-0.737, 3.935, 8.598], [-1.622, 6.295, 8.622], [-1.622, 10.967, 8.622], [-6.295, 6.295, 8.622], [3.05, 6.295, 8.622], [-1.622, 1.622, 8.622], [-3.971, 5.401, 10.062], [-3.965, 10.081, 10.067], [-8.63, 5.415, 10.06], [0.704, 5.4, 10.064], [0.706, 10.077, 10.051], [-3.074, 7.762, 10.085], [-3.064, 12.438, 10.075], [-7.74, 7.762, 10.085], [1.589, 7.738, 10.064], [-3.077, 3.085, 10.078], [-1.616, 5.424, 10.948], [-1.617, 10.097, 10.956], [-6.283, 5.445, 10.953], [-6.285, 10.115, 10.964], [3.063, 10.095, 10.946], [-0.724, 7.737, 10.937], [-5.388, 3.044, 10.97], [-5.378, 7.735, 10.968], [-5.378, 12.416, 10.938], [-0.717, 3.052, 10.958], [-3.057, 8.69, 12.415], [-7.717, 4.014, 12.392], [1.611, 4.009, 12.414], [1.598, 8.639, 12.356], [-3.079, 3.976, 12.389], [-3.911, 6.282, 12.478], [-3.88, 11.019, 12.442], [-8.593, 6.319, 12.471], [0.763, 6.29, 12.498], [0.746, 10.921, 12.421], [-0.71, 8.671, 13.192], [-5.418, 4.045, 13.182], [-5.41, 8.706, 13.184], [3.974, 8.699, 13.156], [-0.752, 4.007, 13.167], [-1.571, 6.317, 13.279], [-1.544, 11.003, 13.376], [-6.219, 6.355, 13.337], [3.154, 6.353, 13.315], [-1.599, 1.622, 13.315], [-1.27, 1.846, 16.241], [-2.063, 4.757, 15.712], [-4.906, 5.254, 15.766], [-8.037, 5.607, 15.232], [-0.104, 6.92, 15.667], [-3.12, 7.545, 15.206], [-5.933, 7.865, 15.995], [0.808, 3.949, 15.334], [1.918, 8.892, 15.144], [-1.063, 9.666, 15.918], [-3.969, 10.328, 15.155], [2.627, 6.059, 16.17], [0.835, 11.884, 15.081], [-2.096, 12.382, 15.913], [-4.887, 12.917, 16.478], [0.864, 2.312, 18.34], [-0.099, 5.145, 18.176], [-2.886, 5.804, 18.859], [-5.676, 6.398, 18.903], [1.763, 7.316, 18.954], [-1.01, 7.964, 18.75], [-3.76, 8.604, 17.973], [-6.653, 9.144, 18.942], [3.615, 9.54, 19.105], [0.96, 10.109, 18.03], [-1.851, 10.722, 18.992], [-4.708, 11.243, 18.94], [-1.979, 3.014, 19.044], [-4.727, 3.579, 18.273], [-2.871, 13.535, 18.831], [-0.742, 1.795, 21.732], [-1.676, 4.599, 21.732], [-4.479, 5.222, 21.732], [-7.283, 5.845, 21.732], [0.193, 6.779, 21.732], [-2.61, 7.402, 21.732], [-5.414, 8.025, 21.732], [1.128, 3.976, 21.732], [2.062, 8.96, 21.732], [-0.742, 9.582, 21.732], [-3.545, 10.206, 21.732], [2.996, 6.156, 21.732], [1.128, 11.763, 21.732], [-1.676, 12.386, 21.732], [-4.479, 13.009, 21.732], [0.816, 2.314, 24.517], [-0.118, 5.118, 24.517], [-2.922, 5.741, 24.517], [-5.726, 6.364, 24.517], [1.75, 7.298, 24.517], [-1.053, 7.921, 24.517], [-3.856, 8.544, 24.517], [-6.66, 9.167, 24.517], [3.619, 9.479, 24.517], [0.816, 10.102, 24.517], [-1.988, 10.725, 24.517], [-4.791, 11.348, 24.517], [-1.988, 2.937, 24.517], [-4.791, 3.56, 24.517], [-2.922, 13.528, 24.517]]}, "structure_relaxed_by_DFT": {"cell_angstrom": [[4.672, 9.345, 0.0], [-9.345, 4.672, 0.0], [0.0, 0.0, 30.017]], "elements": ["Rh", "Rh", "Rh", "Rh", "Rh", "Si", "Si", "Si", "Si", "Si", "Si", "Si", "Si", "Si", "Si", "Rh", "Rh", "Rh", "Rh", "Rh", "Rh", "Rh", "Rh", "Rh", "Rh", "Si", "Si", "Si", "Si", "Si", "Si", "Si", "Si", "Si", "Si", "Rh", "Rh", "Rh", "Rh", "Rh", "Rh", "Rh", "Rh", "Rh", "Rh", "Si", "Si", "Si", "Si", "Si", "Si", "Si", "Si", "Si", "Si", "Rh", "Rh", "Rh", "Rh", "Rh", "Rh", "Rh", "Rh", "Rh", "Rh", "Si", "Si", "Si", "Si", "Si", "Si", "Si", "Si", "Si", "Si", "Rh", "Rh", "Rh", "Rh", "Rh", "Cd", "Cd", "Cd", "Cd", "Cd", "Cd", "Cd", "Cd", "Cd", "Cd", "Cd", "Cd", "Cd", "Cd", "Cd", "Cd", "Cd", "Cd", "Cd", "Cd", "Cd", "Cd", "Cd", "Cd", "Cd", "Cd", "Cd", "Cd", "Cd", "Cd", "Cd", "Cd", "Cd", "Cd", "Cd", "Cd", "Cd", "Cd", "Cd", "Cd", "Cd", "Cd", "Cd", "Cd", "Cd", "Cd", "Cd", "Cd", "Cd", "Cd", "Cd", "Cd", "Cd", "Cd", "Cd", "Cd", "Cd", "Cd", "Cd", "Cd"], "positions_angstrom": [[-3.872, 5.392, 5.5], [-3.872, 10.064, 5.5], [-8.545, 5.392, 5.5], [0.8, 5.392, 5.5], [0.8, 10.064, 5.5], [-3.092, 7.663, 5.532], [-3.092, 12.335, 5.532], [-7.764, 7.663, 5.532], [1.581, 7.663, 5.532], [-3.092, 2.99, 5.532], [-1.546, 5.428, 6.176], [-1.546, 10.1, 6.176], [-6.218, 5.428, 6.176], [-6.218, 10.1, 6.176], [3.127, 10.1, 6.176], [-0.74, 7.736, 6.316], [-5.412, 3.064, 6.316], [-5.412, 7.736, 6.316], [-5.412, 12.408, 6.316], [-0.74, 3.064, 6.316], [-3.04, 8.623, 7.76], [-7.712, 3.95, 7.76], [1.633, 3.95, 7.76], [1.633, 8.623, 7.76], [-3.039, 3.95, 7.76], [-3.93, 6.275, 7.733], [-3.93, 10.948, 7.733], [0.742, 1.603, 7.733], [0.742, 6.275, 7.733], [0.742, 10.948, 7.733], [-0.737, 8.608, 8.598], [-5.41, 3.935, 8.598], [-5.41, 8.608, 8.598], [3.935, 8.608, 8.598], [-0.737, 3.935, 8.598], [-1.622, 6.295, 8.622], [-1.622, 10.967, 8.622], [-6.295, 6.295, 8.622], [3.05, 6.295, 8.622], [-1.622, 1.622, 8.622], [-3.968, 5.415, 10.067], [-3.961, 10.095, 10.081], [-8.623, 5.422, 10.067], [0.717, 5.406, 10.067], [0.711, 10.085, 10.059], [-3.073, 7.755, 10.105], [-3.066, 12.439, 10.095], [-7.736, 7.759, 10.105], [1.598, 7.738, 10.077], [-3.078, 3.082, 10.093], [-1.602, 5.423, 10.931], [-1.596, 10.099, 10.956], [-6.274, 5.45, 10.956], [-6.27, 10.12, 10.97], [3.077, 10.102, 10.94], [-0.71, 7.733, 10.929], [-5.402, 3.054, 10.949], [-5.391, 7.739, 10.959], [-5.381, 12.423, 10.937], [-0.711, 3.047, 10.943], [-3.039, 8.684, 12.384], [-7.698, 4.021, 12.386], [1.639, 4.016, 12.407], [1.623, 8.646, 12.344], [-3.062, 3.985, 12.359], [-3.907, 6.287, 12.486], [-3.854, 11.018, 12.437], [-8.579, 6.305, 12.507], [0.787, 6.286, 12.494], [0.75, 10.934, 12.424], [-0.694, 8.675, 13.187], [-5.39, 4.054, 13.178], [-5.383, 8.718, 13.188], [3.987, 8.736, 13.156], [-0.729, 4.018, 13.134], [-1.551, 6.331, 13.228], [-1.529, 11.016, 13.351], [-6.192, 6.365, 13.328], [3.19, 6.383, 13.3], [-1.605, 1.64, 13.269], [-1.187, 1.831, 16.159], [-2.019, 4.703, 15.572], [-4.834, 5.251, 15.812], [-7.855, 5.657, 15.376], [-0.082, 6.888, 15.629], [-3.079, 7.516, 15.194], [-5.841, 7.905, 16.011], [0.866, 3.884, 15.318], [1.888, 8.921, 15.125], [-1.074, 9.636, 15.904], [-3.924, 10.3, 15.15], [2.634, 6.058, 16.096], [0.841, 11.862, 15.076], [-2.029, 12.378, 15.85], [-4.853, 12.899, 16.293], [0.869, 2.361, 18.356], [-0.091, 5.178, 18.14], [-2.857, 5.82, 18.811], [-5.641, 6.432, 18.845], [1.777, 7.358, 18.843], [-0.988, 7.993, 18.802], [-3.716, 8.619, 17.996], [-6.624, 9.177, 18.835], [3.635, 9.544, 18.935], [0.959, 10.169, 17.958], [-1.854, 10.745, 18.94], [-4.708, 11.301, 18.82], [-1.941, 3.025, 18.966], [-4.718, 3.596, 18.412], [-2.858, 13.573, 18.676], [-0.741, 1.815, 21.616], [-1.676, 4.618, 21.616], [-4.479, 5.241, 21.616], [-7.283, 5.864, 21.616], [0.193, 6.799, 21.616], [-2.61, 7.422, 21.616], [-5.414, 8.045, 21.616], [1.128, 3.995, 21.616], [2.062, 8.979, 21.616], [-0.741, 9.602, 21.616], [-3.545, 10.225, 21.616], [2.997, 6.176, 21.616], [1.128, 11.782, 21.616], [-1.676, 12.406, 21.616], [-4.479, 13.028, 21.616], [0.816, 2.334, 24.402], [-0.118, 5.137, 24.402], [-2.922, 5.76, 24.402], [-5.725, 6.383, 24.402], [1.751, 7.318, 24.402], [-1.053, 7.941, 24.402], [-3.856, 8.564, 24.402], [-6.66, 9.187, 24.402], [3.62, 9.498, 24.402], [0.816, 10.121, 24.402], [-1.987, 10.744, 24.402], [-4.791, 11.367, 24.402], [-1.987, 2.957, 24.402], [-4.791, 3.58, 24.402], [-2.922, 13.548, 24.402]]}, "work_of_adhesion_is_capped": "The calculated work to part is larger than the metal's own work of cohesion, so the work of adhesion is the latter. The work to part is the interface's, and a margin of under about 0.1 J/m² doesn't settle which would break first.", "run_times": ["search of a film's placings with PET-MAD (140 atoms): 97 s on 16 vCPUs (AMD EPYC).", "r²SCAN+rVV10 relaxation of a slab, 5 runs (60 to 140 atoms): 67 to 850 s each on 16 vCPUs (AMD EPYC, Intel Xeon)."]}